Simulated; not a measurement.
{"formula": "Na3AcNp2Te6", "space_group": "C2/m", "property": "Bader charges", "method": {"name": "r²SCAN+rVV10, with Bader's analysis of the density", "program": "our DFT code", "known_error": "In our tests on over 100 crystals, our DFT code's and VASP's mean charges of an element differed by 0.01 e in the median, and by about 0.3 e at most, in perchlorates, where our DFT code's match a calculation with all the electrons."}, "notes": ["A Bader charge is not an oxidation state: in a salt it's usually smaller, and in an alloy it also counts how the atoms share the space.", "Our own script averages the atoms' charges, and gives any maximum of the density on a bond between two like atoms of a non-metal or metalloid to those atoms.", "The values leave out spin–orbit coupling.", "The remaining notes are on the crystal's structure and ground state.", "A partly filled 5f shell has several states in r²SCAN, and a calculation can end in one that is up to 0.1 eV per atom above the lowest, with another gap and another ranking of the magnetic orders.", "The ground state's moments on neptunium are the spins alone, without the orbital moments that spin–orbit coupling brings. The real moments on neptunium, and their order, may be quite different, or they may vanish.", "With moments on an open 5f shell, the gap in r²SCAN+rVV10 was typically one to two thirds of HSE06's in our tests, both without spin–orbit coupling, which may narrow them.", "With spin–orbit coupling a gap in r²SCAN+rVV10 is usually too narrow, so it needn't be nearer the real one than the gap without.", "r²SCAN+rVV10 can choose the wrong magnetic order, or give one to a crystal that really has none."], "caution": "The crystal's structure or ground state is in some doubt; see the notes after the results.", "values": {"mean_charges_e": {"Na": 0.86, "Ac": 1.89, "Np": 1.68, "Te": -1.3}, "mean_basin_volumes_Å3": {"Na": 10.3, "Ac": 27.0, "Np": 24.1, "Te": 50.2}}, "structure": {"cell": {"a": 7.953, "b": 13.807, "c": 7.882, "beta": 109.81}, "sites": [["Na", "2a", 0, 0, 0], ["Na", "4g", 0, 0.3364, 0], ["Ac", "2d", 0, 0.5, 0.5], ["Np", "4h", 0, 0.1672, 0.5], ["Te", "4i", 0.236, 0, 0.7456], ["Te", "8j", 0.2452, 0.1726, 0.2548]], "relaxed_in": "r²SCAN+rVV10", "starting_structure": "a calculated one from the Alexandria database"}, "ground_state": {"method": "r²SCAN+rVV10", "program": "our DFT code", "energy_above_hull_meV_per_atom": 3, "magnetic_order": "ferromagnetic", "kind_of_order_is_decided_in_this_method": false}, "notes_on_the_results": {"notes": ["The remaining notes are on the crystal's structure and ground state.", "The magnetic order is undecided, since the states that were compared may fill their orbitals differently."]}, "run_times": {"this_property": ["Our DFT code, r²SCAN+rVV10 single point with Bader charges (12 atoms, 96 k-points, spin-polarised): 8.9 min on 16 vCPUs (Intel Xeon)."]}}